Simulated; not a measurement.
{"formula": "Ba4Pt3Ge", "space_group": "Pmm2", "property": "plasma frequency and Fermi velocity", "method": {"name": "r²SCAN", "program": "The DFT code and BoltzTraP2 26.3.1", "known_error": "In our tests on 28 metals, its plasma frequencies missed the measured ones by 13% in the median and were mostly too high, most of all in the magnets Fe and FeSn, at 1.7 and 2.6 times the measured."}, "notes": ["BoltzTraP2 interpolated the bands from 1005 irreducible k-points. The sums over the Fermi surface are at 300 K, without spin–orbit coupling. The plasma frequency is Drude's, unscreened. All electrons are taken to have one mean free path λ, which isn't calculated. Correlations that make electrons heavier are left out."], "values": {"plasma_frequency_eV": 2.2, "rms_fermi_velocity_1e5_m_per_s": 3.78, "resistivity_times_mean_free_path_1e-16_ohm_m2": 44.1, "lowest_plasma_frequency_eV": 1.14, "highest_plasma_frequency_eV": 3.12, "resistivity_times_mean_free_path_along_best_axis_1e-16_ohm_m2": 23.1, "resistivity_times_mean_free_path_along_worst_axis_1e-16_ohm_m2": 115}, "structure": {"cell": {"a": 4.66, "b": 4.638, "c": 11.502}, "sites": [["Ba", "1a", 0, 0, 0], ["Ba", "1b", 0, 0.5, 0.4952], ["Ba", "1c", 0.5, 0, 0.7034], ["Ba", "1d", 0.5, 0.5, 0.2216], ["Pt", "1a", 0, 0, 0.2855], ["Pt", "1b", 0, 0.5, 0.813], ["Pt", "1c", 0.5, 0, 0.4264], ["Ge", "1d", 0.5, 0.5, 0.8974]], "relaxed_in": "r²SCAN", "starting_structure": "a calculated one from the Alexandria database"}, "ground_state": {"method": "r²SCAN", "program": "dft", "energy_above_hull_meV_per_atom": 79, "magnetic_order": "none"}, "notes_on_the_results": {"notes": ["The plasma frequency is 3.12 eV along a, 1.88 along b and 1.14 along c, with a root mean square of 2.20. On their own k-mesh, these sums have 0.40 states per eV and atom at the Fermi level.", "The resistivity times λ is 23.1 × 10⁻¹⁶ Ω m² along a, 61.9 along b and 115 along c, with a harmonic mean of 44.1."]}, "run_times": {"this_property": ["r²SCAN single point with band energies (8 atoms, 196 k-points, bands at 64 k-points): 49 s on 4 vCPUs (Intel Xeon).", "r²SCAN single point with band energies, 6 runs (8 atoms, 196 k-points): from 8 s (bands at 156 k-points) to 38 s (bands at 384 k-points) on 16 vCPUs, summing to 2.4 min.", "BoltzTraP2, band interpolation and Boltzmann transport, 4 runs (8 atoms, 5 bands): from 3 s (64 irreducible k-points) to 6 s (1,005 irreducible k-points) on 4 vCPUs (Intel Xeon), summing to 16 s.", "Together these used 42 vCPU-minutes."]}}